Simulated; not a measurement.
{"title": "Selective deposition: a molecule's loss from a full layer of SiMe₃(NMe₂) [(dimethylamino)trimethylsilane] on methylated amorphous SiO₂ (a model of SiOCH), with 2.8 Si–CH₃ and 1.4 OH per nm², by HNMe₂ [dimethylamine]", "notation": "A star marks what is bound to the surface. Where an atom or a bond is called the face's, it may be the layer's.", "scope": "Only a few sorts of loss were searched, and “the by-product” is whatever leaves the layer. No other isomer of what leaves was searched.", "series": [{"series": "Selective deposition: a molecule's loss from a layer of SiMe₃(NMe₂) [(dimethylamino)trimethylsilane] on each surface, by HNMe₂ [dimethylamine]", "what_changes": "the surface"}, {"series": "Selective deposition: a molecule's loss from a layer of each inhibitor on methylated amorphous SiO₂ (a model of SiOCH), with 2.8 Si–CH₃ and 1.4 OH per nm², by HNMe₂ [dimethylamine]", "what_changes": "the inhibitor"}, {"series": "Selective deposition: a molecule's loss from a layer of SiMe₃(NMe₂) [(dimethylamino)trimethylsilane] on methylated amorphous SiO₂ (a model of SiOCH), with 2.8 Si–CH₃ and 1.4 OH per nm², by each co-reactant", "what_changes": "the co-reactant"}], "method": {"slab": "The slab was cut from a glass that the learned potential PET-MAD-S 1.6 quenched from the melt, and that r²SCAN+rVV10 relaxed to zero stress. Its lower part is held, and the cut bonds there are capped with H or OH. That potential chose which silanols to condense, and CH₃ then took the place of four of the six OH that were left. One OH lies in the open, and the other is sheltered, on a Si that also bears a CH₃. r²SCAN+rVV10 relaxed that, and found none of a learned potential's annealed forms lower. It carries a layer of SiC₃H₉ from SiMe₃(NMe₂), held by Si–O bonds, in place of some of the face's H (SiMe₃(NMe₂) + H* → SiC₃H₉* + C₂H₇N), with 1 in the cell, or 0.7 per nm². Learned potentials proposed that packing, and it's full by our own criterion. For each sort of loss up to three molecules were tried, from the half that the potential finds better held (or the nearest pairs, for a disulfide), and the easiest is given. A weaker one may go sooner, and the last ones later. For this record DFT relaxed all but the 34 held atoms of the slab's 121 (Si₃₀C₇H₂₈O₅₆), in a periodic cell of 12.05 by 12.04 Å at 91° (1.45 nm²) that is 30 Å high.", "dft": "Plane-wave PAW DFT, with a cutoff of 540 eV (around which the plane waves fade out), the Γ point alone, Gaussian smearing of 0.01 eV and a dipole correction. Each gas is one molecule in a box, at the same cutoff. Structures were converged on r²SCAN+rVV10's own forces, to 0.03 eV/Å unless a doubt says otherwise, by our optimiser, in which a learned potential only chooses the next point. Each energy is then a single point with a search for lower electronic states, magnetic ones included. The values in HSE06-D3(BJ), optB88-vdW, rev-vdW-DF2 and ωB97M-V are such single points on r²SCAN+rVV10's structures, and not those methods' own minima or saddles.", "search_for_poses": "The bound state is the lowest unreacted one that the searches for reactions met, so only places near the reacting sites were tried.", "search_for_reactions": "The sorts of reaction were chosen by rule, from the molecule's groups and the face's sites. Each was searched with the potential PET-MAD (PET-MAD-S 1.6, learned from r²SCAN without spin), with D3(BJ) added, from many docked starts at a few sites of each kind, by climbing from half-made bonds and by driving them. DFT followed the likeliest paths of the likeliest sorts, going by their tops and by how firmly their products are held. A product is its own path's, and a lower one may lie at another site. A saddle has a negative curvature in DFT, and was followed down on both sides. No barrier was searched for between the gas, the bound state and a path's own start. A lower path, or another reaction altogether, may exist.", "warnings": "The optimiser's points go through the program's interface for dynamics, which can warn of a trajectory's energy whenever the search jumps to an unrelated structure. A real change of electronic state at a given structure shows against its single point, and is then listed as a doubt.", "states": "All of these are r²SCAN+rVV10's, unless a key names another method. An atom's number is its place in the cell, and a bonded neighbour is any atom within about 1.3 times the sum of the covalent radii, which at a saddle can be a mere contact. Energies count from the surface before the step, with any arriving gas far away. An imaginary wavenumber is from DFT's curvature along a direction that the optimiser's model gave, so its size is a lower limit. A slab's gap and edges are those of the whole thin slab at its k-points, surface states and underside included, so they aren't the material's own. Where a molecule has no bound empty level, its LUMO is a state of its box. The dipole is the whole cell's, and is positive where its positive end is on top. Lists of vibrations hold the other atoms still, and so can give a smaller imaginary one. Positions are those of the molecule and the atoms that hold it, with the vacuum along +z."}, "known_errors": ["This method's transition states missed our check against measurements: r²SCAN+rVV10 put 18 of 19, mostly of small molecules on silicon and metals, lower against the gas than experiments do, and was off by 0.38 eV on average (76% of their mean size, or 3.7 decades in a rate at 250 °C), and rev-vdW-DF2 by 0.30 eV (59%). A second check judged r²SCAN+rVV10's mean errors by pass marks that we fixed beforehand. Its measurements are mostly of small molecules, and its desorptions mostly of weakly bound ones, near 200 K. The 55 free-energy barriers to desorption from metals were 22% off, mostly too high, which passes, but is no better than guessing one value for all (rev-vdW-DF2 was 30% off, mostly too low, and misses). Without Au and Ag r²SCAN+rVV10's error is 32%, which would miss. The 31 on bare oxides and graphite were 18% off, which passes (rev-vdW-DF2 was 29% off, and misses). The 20 prefactors of desorption were 1.5 decades off, mostly too high, which only just passes, but is no better than guessing one value for all. The 16 free-energy barriers to a first reaction on metals were 26% off, mostly too low, which misses (rev-vdW-DF2 was 26% off, mostly too low, and misses). The 14 free-energy barriers to a layer's decomposition on metals were 51% off, mostly too high, which misses, and is no better than guessing one value for all (rev-vdW-DF2 was 50% off, and misses). The worst was four times too high, in a perfect layer that left its fragments no free site, and 3 more layers gave no value. The 10 chances that a precursor reacts at a collision were 4.2 decades off, too high in 8, which misses, and is no better than guessing one value for all (rev-vdW-DF2 was 4.0 decades off, too high in 8, and misses). About half of those references are our estimates from the dose that saturates a face, whereas the calculation is for its best site. The 12 chances that H₂ or CH₄ reacts at a collision with a metal were 1.6 decades off, too high in 12, which passes (rev-vdW-DF2 was 1.0 decades off, too high in 10, and passes). The 43 full layers' densities were 27% off, which misses. On metals the outcome was right for 42 of 43 molecules that react on heating, and 18 of 27 that leave whole, which misses. Another 5 of its slowest cases hadn't ended. No rate was checked for a precursor of Mo, Ru or Hf, on a native oxide, or for any precursor on a layer.", "Outside the rates, energies are electronic ones, extrapolated to no smearing, with no zero-point, thermal or entropy terms and no spin–orbit coupling. They hold for this slab and coverage, and the slab's size wasn't varied for this case.", "The layer is one small, perfect patch, and its neighbours' rearranging adds noise to every energy. A molecule beside a gap, a step or an earlier loss may go much sooner. One that has made further bonds to the face or to its neighbours, which this layer leaves out, may go much later.", "These are calculated steps on ideal slabs, and no forecast of whether or where a film grows, even where the methods agree. A rule that we built on such steps called 22 of 50 published cases of selective deposition rightly (44%), where always saying “no selectivity” gets 25.", "The SiOCH slab may not be in its lowest form. "], "doubts": ["This is one patch of 1.5 nm² of one glass, whose sites differ from each other and from other patches'. It has strained small rings, and hollows about 5 Å deep. Its methyls are all on top, where a real low-k film also has them inside, and often pores."], "binding": {"value": {"quantity": "adsorption energy, which is negative where it binds. With its sign turned it's the barrier to desorption, if none lies in the way of adsorption", "eV": {"r²SCAN+rVV10": -0.34, "HSE06-D3(BJ)": -0.38, "optB88-vdW": -0.46, "rev-vdW-DF2": -0.32, "ωB97M-V": -0.37}, "agreement": "The slab's 5 methods with dispersion agree on the sign, and span 0.14 eV, or 41% of r²SCAN+rVV10's value."}, "held_by": "no bond or hydrogen bond, going by distances", "shortest_distances_Å": {"its H to the face's H": 2.19}, "states": {"the surface alone": {"bonded_neighbours_Å": {"H101": "C98 1.09", "H112": "C110 1.09"}, "bader_charges_e": {"H101": 0.01, "H112": 0.01}, "gap_eV": {"r²SCAN+rVV10": 5.8, "HSE06-D3(BJ)": 6.67}, "band_edges_from_the_vacuum_eV": {"r²SCAN+rVV10": {"highest_filled": -7.05, "lowest_empty": -1.25}, "HSE06-D3(BJ)": {"highest_filled": -7.72, "lowest_empty": -1.04}}, "dipole_e_Å": 0.0}, "the free molecule": {"bonded_neighbours_Å": {"N123": "H128 1.01, C122 1.45, C124 1.45", "H126": "C122 1.10"}, "bader_charges_e": {"N123": -1.03, "H126": -0.04}, "homo_lumo_gap_eV": {"r²SCAN+rVV10": 5.15, "HSE06-D3(BJ)": 5.61}}, "the bound molecule": {"bonded_neighbours_Å": {"H101": "C98 1.09", "H112": "C110 1.09", "N123": "H128 1.01, C122 1.45, C124 1.45", "H126": "C122 1.10"}, "bader_charges_e": {"H101": 0.02, "H112": 0.05, "N123": -1.04, "H126": -0.04, "sum over the atoms from the gas": 0.01}, "gap_eV": {"r²SCAN+rVV10": 3.84, "HSE06-D3(BJ)": 4.79}, "dipole_e_Å": -0.11}}, "vibrations": {"method": "r²SCAN+rVV10, harmonic, with imaginary wavenumbers written as negative", "moving_atoms": "C2H7N", "zero_point_energy_less_the_reactants_eV": 0.02, "wavenumbers_per_cm": [3508, 3102, 3101, 3038, 3031, 2908, 2899, 1510, 1507, 1484, 1476, 1462, 1453, 1427, 1263, 1179, 1168, 1098, 1032, 947, 761, 387, 274, 239, 123, 93, 75, 61, 48, 22]}, "positions_Å": "C98 7.44 -1.95 15.01; H101 7.39 -2.00 16.10; C110 13.23 -0.43 17.45; H112 12.45 -1.03 17.91; C122 9.08 -0.74 18.13; N123 9.96 -1.77 17.62; C124 9.54 -3.11 18.01; H125 9.37 0.23 17.72; H126 8.01 -0.91 17.90; H127 9.17 -0.70 19.22; H128 10.02 -1.71 16.61; H129 10.20 -3.84 17.54; H130 8.50 -3.36 17.72; H131 9.62 -3.21 19.09"}, "reactions": [{"sort": "the group's removal with the co-reactant", "equation": "C₃H₉Si* + HNMe₂ → C₅H₁₅NSi + H*", "reacting_bonds": {"where_the_path's_search_began": "with its hydrogen going to an O atom bonded to two Si, for the first molecule that was tried", "bonds_to_form": ["Si109–N123", "H128–O106"], "bonds_to_break": ["N123–H128", "Si109–O106"]}, "outcome": "One saddle was found on the path.", "doubts": ["Some of these results are doubtful; see the notes after them."], "values": [{"quantity": "barrier, from the bound molecule to the highest saddle", "eV": {"r²SCAN+rVV10": 1.05, "HSE06-D3(BJ)": 1.18, "optB88-vdW": 1.06, "rev-vdW-DF2": 0.99, "ωB97M-V": 1.08}, "agreement": "The slab's 5 methods with dispersion span 0.19 eV, or 18% of r²SCAN+rVV10's value."}, {"quantity": "energy of the highest saddle, from the reactants apart", "eV": {"r²SCAN+rVV10": 0.71, "HSE06-D3(BJ)": 0.8, "optB88-vdW": 0.6, "rev-vdW-DF2": 0.67, "ωB97M-V": 0.71}, "agreement": "The slab's 5 methods with dispersion agree on the sign, and span 0.20 eV, or 28% of r²SCAN+rVV10's value."}, {"quantity": "reaction energy with all the products on the surface, from the reactants apart", "eV": {"r²SCAN+rVV10": 0.23, "HSE06-D3(BJ)": 0.29, "optB88-vdW": 0.18, "rev-vdW-DF2": 0.22, "ωB97M-V": 0.28}, "agreement": "The slab's 5 methods with dispersion agree on the sign, and span 0.11 eV, or 48% of r²SCAN+rVV10's value."}, {"quantity": "reaction energy with the by-product in the gas, from the reactants apart", "eV": {"r²SCAN+rVV10": 1.01, "HSE06-D3(BJ)": 1.11, "optB88-vdW": 1.09, "rev-vdW-DF2": 0.94, "ωB97M-V": 1.03}, "agreement": "The slab's 5 methods with dispersion agree on the sign, and span 0.17 eV, or 17% of r²SCAN+rVV10's value."}, {"quantity": "desorption energy of the by-product, which includes the surface's relaxation afterwards, with no barrier searched for", "eV": {"r²SCAN+rVV10": 0.77, "HSE06-D3(BJ)": 0.82, "optB88-vdW": 0.91, "rev-vdW-DF2": 0.73, "ωB97M-V": 0.76}, "agreement": "The slab's 5 methods with dispersion agree on the sign, and span 0.18 eV, or 23% of r²SCAN+rVV10's value."}], "states": [{"state": "the path's start", "is": "a minimum", "energy_eV": 0.56, "lengths_Å": {"Si109–N123": 2.05, "H128–O106": 2.04, "N123–H128": 1.02, "Si109–O106": 1.83}}, {"state": "the saddle", "is": "a saddle", "energy_eV": 0.71, "lengths_Å": {"Si109–N123": 1.9, "H128–O106": 1.62, "N123–H128": 1.05, "Si109–O106": 2.38}, "angles_deg": {"H128–N123–Si109": 94, "O106–Si109–N123": 68, "N123–H128–O106": 130, "Si109–O106–H128": 65}, "imaginary_wavenumber_per_cm": 94, "bonded_neighbours_Å": {"O106": "Si71 1.56", "Si109": "C118 1.86, C114 1.86, C110 1.89, N123 1.90", "N123": "H128 1.05, C124 1.47, C122 1.48, Si109 1.90", "H128": "N123 1.05"}, "bader_charges_e": {"O106": -1.6, "Si109": 2.97, "N123": -1.36, "H128": 0.52}, "gap_eV": {"r²SCAN+rVV10": 5.18, "HSE06-D3(BJ)": 6.06}, "dipole_e_Å": 0.41}, {"state": "the path's end", "is": "a minimum", "energy_eV": 0.23, "lengths_Å": {"Si109–N123": 1.77, "H128–O106": 1.01, "N123–H128": 1.69, "Si109–O106": 3.39}, "bonded_neighbours_Å": {"O106": "H128 1.01, Si71 1.59", "Si109": "N123 1.77, C118 1.86, C114 1.86, C110 1.87", "N123": "C124 1.46, C122 1.46, Si109 1.77", "H128": "O106 1.01"}, "bader_charges_e": {"O106": -1.52, "Si109": 3.0, "N123": -1.48, "H128": 0.64}, "gap_eV": {"r²SCAN+rVV10": 4.6, "HSE06-D3(BJ)": 5.45}, "dipole_e_Å": 0.17}, {"state": "the surface after the step", "is": "a minimum", "lengths_Å": {"H128–O106": 0.96}, "bonded_neighbours_Å": {"O106": "H128 0.96, Si71 1.62", "H128": "O106 0.96"}, "bader_charges_e": {"O106": -1.43, "H128": 0.61}, "gap_eV": {"r²SCAN+rVV10": 6.29, "HSE06-D3(BJ)": 7.33}, "band_edges_from_the_vacuum_eV": {"r²SCAN+rVV10": {"highest_filled": -7.73, "lowest_empty": -1.43}, "HSE06-D3(BJ)": {"highest_filled": -8.57, "lowest_empty": -1.24}}, "dipole_e_Å": -0.13}, {"state": "the leaving gas", "is": "a molecule of SiC₅H₁₅N", "lengths_Å": {"Si109–N123": 1.73}, "bonded_neighbours_Å": {"Si109": "N123 1.73, C110 1.87, C114 1.87, C118 1.88", "N123": "C124 1.45, C122 1.45, Si109 1.73"}, "bader_charges_e": {"Si109": 3.02, "N123": -1.51}, "homo_lumo_gap_eV": {"r²SCAN+rVV10": 4.76, "HSE06-D3(BJ)": 5.12}}], "vibrations_at_its_top": {"method": "r²SCAN+rVV10, harmonic, with imaginary wavenumbers written as negative", "moving_atoms": "C5H16NOSi", "zero_point_energy_less_the_reactants_eV": 0.08, "wavenumbers_per_cm": [3161, 3148, 3139, 3121, 3120, 3118, 3100, 3092, 3088, 3082, 3041, 3037, 3022, 3020, 3009, 2894, 1513, 1505, 1498, 1485, 1471, 1465, 1459, 1456, 1449, 1444, 1440, 1437, 1427, 1279, 1273, 1267, 1264, 1224, 1145, 1122, 1058, 1045, 945, 895, 866, 848, 840, 799, 735, 707, 694, 665, 635, 545, 444, 341, 322, 318, 282, 279, 258, 235, 226, 206, 202, 184, 174, 138, 119, 104, 74, 53, 48, 25, 20, -95]}, "positions_Å": {"the saddle": "Si71 10.38 0.75 14.56; O106 11.31 0.93 15.81; Si109 12.08 0.39 17.99; C110 13.03 0.24 19.62; H111 12.45 -0.40 20.29; H112 14.01 -0.22 19.51; H113 13.16 1.20 20.14; C114 10.57 1.40 18.41; H115 10.38 1.41 19.49; H116 9.70 0.99 17.89; H117 10.67 2.43 18.06; C118 11.92 -1.38 17.43; H119 12.90 -1.82 17.24; H120 11.31 -1.50 16.54; H121 11.48 -1.95 18.25; C122 14.46 0.57 16.47; N123 13.36 1.40 17.02; C124 13.88 2.60 17.70; H125 15.11 1.19 15.85; H126 15.04 0.13 17.28; H127 14.02 -0.21 15.86; H128 12.71 1.63 16.23; H129 14.54 2.31 18.51; H130 13.05 3.19 18.10; H131 14.43 3.21 16.98", "the surface after the step": "Si71 10.31 0.69 14.50; O106 11.13 0.87 15.89; H128 11.95 0.40 16.00"}, "notes_on_the_results": {"doubts": ["The path's start lies 0.91 eV above the adsorbed complex. No path up to it was converged, so a higher saddle may lie there."]}}], "rates": {"about": "Rates are by transition-state theory, from each named method's energies on r²SCAN+rVV10's structures, with a value for each temperature. The spread is the range of the methods' logarithms. rev-vdW-DF2 and optB88-vdW are close kin, so their agreement shows little. Gases are ideal, with their translation, rigid rotation, symmetry number and spin. Calculated vibrations are r²SCAN+rVV10's harmonic ones, of the whole molecule and of the surface's light atoms that it engages. A small imaginary one counts as real, and any under 50 cm⁻¹ is raised to that. Every site is taken to cover 0.2 nm², to match the calculated one, to ignore its neighbours and to trap each molecule that strikes it while it's empty. Desorption follows from that by detailed balance. “At once” marks a constant over kT/h, about 10¹³ s⁻¹, where this theory fails and no spread is given. A reaction's rate is how fast an unreacted site is converted for good, if that were its only reaction. A layer's group that leaves as a molecule counts as lost only once it's in the gas. The rate includes the wait for a molecule, so it can't exceed the collisions, and methods that all reach that limit may still differ on the barrier. Tunnelling, other conformers and a weakly bound molecule's free gliding are left out, so the spread isn't the whole error. These are single steps on an ideal face, and not rates of growth.", "celsius": [150, 250, 350, 450], "gas_pressure_Pa": 10, "log10_collisions_with_a_site_per_second": [4.6, 4.5, 4.5, 4.5], "the_whole_molecule": {"vibrations": "calculated", "entropy_of_adsorption_J_per_mol_K_at_250_C_and_1_bar": -137, "desorption": {"log10_rate_constant_per_second": {"r²SCAN+rVV10": [12.7, "at once", "at once", "at once"], "rev-vdW-DF2": [12.9, "at once", "at once", "at once"], "optB88-vdW": [11.2, 12.1, 12.6, 12.9], "HSE06-D3(BJ)": [12.3, 12.9, "at once", "at once"], "ωB97M-V": [12.3, 12.9, "at once", "at once"], "spread": [1.7, null, null, null]}}, "log10_share_of_sites_taken_if_it_did_not_react": {"r²SCAN+rVV10": [-8.1, -8.7, -9.1, -9.3], "rev-vdW-DF2": [-8.3, -8.9, -9.2, -9.4], "optB88-vdW": [-6.6, -7.5, -8.1, -8.5], "HSE06-D3(BJ)": [-7.7, -8.4, -8.8, -9.1], "ωB97M-V": [-7.7, -8.4, -8.8, -9.1], "spread": [1.7, 1.4, 1.1, 0.9]}}, "reactions": [{"equation": "C₃H₉Si* + HNMe₂ → C₅H₁₅NSi + H*", "vibrations": "calculated", "over_its_transition_state_from_the_bound_molecule": {"log10_prefactor_per_second_at_250_C": 10.3, "arrhenius_activation_energy_eV_at_250_C": {"r²SCAN+rVV10": 1.07, "rev-vdW-DF2": 1.01, "optB88-vdW": 1.08, "HSE06-D3(BJ)": 1.19, "ωB97M-V": 1.1}, "log10_rate_constant_per_second": {"r²SCAN+rVV10": [-2.5, 0.0, 1.6, 2.8], "rev-vdW-DF2": [-1.7, 0.6, 2.1, 3.3], "optB88-vdW": [-2.5, -0.1, 1.6, 2.8], "HSE06-D3(BJ)": [-3.9, -1.2, 0.6, 2.0], "ωB97M-V": [-2.8, -0.3, 1.4, 2.6], "spread": [2.2, 1.8, 1.5, 1.3]}}, "log10_reverse_rate_constant_per_second": {"r²SCAN+rVV10": [5.6, 6.8, 7.6, 8.2], "rev-vdW-DF2": [5.9, 7.1, 7.9, 8.4], "optB88-vdW": [6.3, 7.4, 8.1, 8.6], "HSE06-D3(BJ)": [5.2, 6.5, 7.4, 8.0], "ωB97M-V": [6.1, 7.3, 8.0, 8.6], "spread": [1.1, 0.9, 0.7, 0.6]}, "desorption_of_its_by_product": {"log10_prefactor_per_second_at_250_C": 18.2, "arrhenius_activation_energy_eV_at_250_C": {"r²SCAN+rVV10": 0.68, "rev-vdW-DF2": 0.63, "optB88-vdW": 0.82, "HSE06-D3(BJ)": 0.72, "ωB97M-V": 0.66}, "log10_rate_constant_per_second": {"r²SCAN+rVV10": [10.1, 11.6, 12.7, "at once"], "rev-vdW-DF2": [10.6, 12.1, 13.1, "at once"], "optB88-vdW": [8.4, 10.3, 11.5, 12.4], "HSE06-D3(BJ)": [9.6, 11.2, 12.3, 13.1], "ωB97M-V": [10.3, 11.8, 12.8, "at once"], "spread": [2.2, 1.8, 1.6, null]}}, "log10_chance_that_a_colliding_molecule_reacts_before_it_leaves": {"r²SCAN+rVV10": [-15.1, -13.2, -11.9, -11.0], "rev-vdW-DF2": [-14.6, -12.8, -11.6, -10.6], "optB88-vdW": [-13.8, -12.1, -11.0, -10.2], "HSE06-D3(BJ)": [-16.2, -14.1, -12.6, -11.6], "ωB97M-V": [-15.1, -13.2, -11.9, -10.9], "spread": [2.4, 2.0, 1.6, 1.4]}, "log10_rate_per_site_per_second": {"r²SCAN+rVV10": [-10.5, -8.7, -7.4, -6.5], "rev-vdW-DF2": [-10.0, -8.3, -7.1, -6.2], "optB88-vdW": [-9.2, -7.6, -6.5, -5.7], "HSE06-D3(BJ)": [-11.6, -9.6, -8.2, -7.1], "ωB97M-V": [-10.5, -8.7, -7.4, -6.5], "spread": [2.4, 2.0, 1.7, 1.4]}}]}, "run_times": ["r²SCAN+rVV10 relaxation, with the learned potential PET-MAD choosing the steps, 6 runs (109 to 131 atoms): 58 to 268 s each on 16 vCPUs (AMD EPYC, Intel Xeon).", "r²SCAN+rVV10 single point, with a search for lower electronic states, 9 runs (109 to 131 atoms): 54 to 213 s each on 16 vCPUs (AMD EPYC, Intel Xeon).", "r²SCAN+rVV10 relaxation of a molecule in the DFT code, with the learned potential PET-MAD choosing the steps, 2 runs (10 to 22 atoms): 20 to 39 s each on 8 vCPUs (AMD EPYC).", "r²SCAN+rVV10 single point of a molecule in the DFT code, with a search for lower electronic states, 2 runs (10 to 22 atoms): 21 to 36 s each on 8 vCPUs (AMD EPYC).", "search for the step's paths with the learned potential PET-MAD and D3(BJ) (131 atoms): 4,485 s on 32 vCPUs (Intel Xeon).", "r²SCAN+rVV10 search for saddles and their ends in the DFT code, with the learned potential PET-MAD choosing the steps (131 atoms): 964 s on 16 vCPUs (AMD EPYC).", "anneals by molecular dynamics, and relaxations with a learned potential, and not DFT (109 atoms): 55 s on one shared H100.", "rev-vdW-DF2 single point of a molecule in the DFT code, with a search for lower electronic states, 2 runs (10 to 22 atoms): 14 to 26 s each on 8 vCPUs (AMD EPYC).", "optB88-vdW single point of a molecule in the DFT code, with a search for lower electronic states, 2 runs (10 to 22 atoms): 15 to 25 s each on 8 vCPUs (AMD EPYC).", "HSE06-D3(BJ) single point of a molecule in the DFT code, with a search for lower electronic states (10 atoms): 18 s on 8 vCPUs (AMD EPYC).", "ωB97M-V single point of a molecule in the DFT code, with a search for lower electronic states (10 atoms): 42 s on 8 vCPUs (AMD EPYC).", "HSE06-D3(BJ) single point of a molecule in the DFT code, with a search for lower electronic states (22 atoms): 72 s on 16 vCPUs (Intel Xeon).", "ωB97M-V single point of a molecule in the DFT code, with a search for lower electronic states (22 atoms): 191 s on 16 vCPUs (Intel Xeon).", "rev-vdW-DF2 single point, with a search for lower electronic states (121 atoms): 57 s on 16 vCPUs (AMD EPYC).", "optB88-vdW single point, with a search for lower electronic states (121 atoms): 47 s on 16 vCPUs (AMD EPYC).", "HSE06-D3(BJ) single point, with a search for lower electronic states (121 atoms): 16 s on one H200.", "ωB97M-V single point, with a search for lower electronic states (121 atoms): 38 s on one H200.", "rev-vdW-DF2 single points on 4 structures in the DFT code, with a search for lower electronic states (131 atoms): 465 s on 16 vCPUs (Intel Xeon).", "optB88-vdW single points on 4 structures in the DFT code, with a search for lower electronic states (131 atoms): 287 s on 16 vCPUs (Intel Xeon).", "HSE06-D3(BJ) single points on 4 structures in the DFT code, with a search for lower electronic states (131 atoms): 684 s on 16 vCPUs (AMD EPYC).", "ωB97M-V single points on 4 structures in the DFT code, with a search for lower electronic states (131 atoms): 7,089 s on 16 vCPUs (Intel Xeon).", "r²SCAN+rVV10 force constants by finite differences in the DFT code, 7 runs (109 to 131 atoms): 115 to 2,542 s each on 16 vCPUs (AMD EPYC, Intel Xeon).", "r²SCAN+rVV10 force constants by finite differences in the DFT code, 2 runs (10 to 22 atoms): 246 to 1,115 s each on 8 vCPUs (AMD EPYC)."]}